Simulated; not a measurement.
{"formula": "LaAgAs2", "space_group": "Pbcm", "property": "orbital make-up of the electronic states", "method": {"name": "r²SCAN, with Löwdin's projections of the states", "program": "our DFT code", "known_error": "In our tests on 61 crystals, our DFT code and VASP agreed within 0.05 eV on a centre and 1 point on a share nine times in ten, but another choice of orbitals often changes a share by 10 to 60% of itself, and typically moves a centre by 0.1 eV, or by 0.3 for an early metal's d and 0.7 for a metal's p."}, "notes": ["Our DFT code projects the states on free atoms' orbitals, made orthogonal by Löwdin's method, and our own script averages over energy, so counts and shares are approximate.", "A shell's centre is the mean energy of the middle 80% of its filled states, over all its element's atoms, and its marks are the means around their 10% and 90% points. Its count includes its share of the bonds, so a formally empty shell has one too.", "Energies are from the Fermi level, and states are counted down to −12 eV, or −17 for La 5d, As 4s and As 4p. A shell may have gaps between its marks, so its centre is a mean and needn't be a level. Weight in a distant band can pull a mark far out, and the centre too.", "Densities of states are of both spins, and are converged to about 5%, except beside narrow peaks and in dips. Those at the Fermi level are averaged over about 0.1 eV, so beside a steep edge they take in its tail.", "The rest of the states lies in shells that aren't named, such as most elements' outer s, or in no orbital, as between the atoms. Most metals' empty p shells aren't projected on, so their neighbours' counts and shares take in part of that weight.", "The d shell of La is wide enough to take in part of the neighbours' states, so its weight in the filled states and at the Fermi level can be too high.", "The f shell of La is empty in the free atom, so its count is mixed in from other states, and its weight in the filled states and at the Fermi level depends much on the projection."], "values": {"filled_shells": {"La 5d": {"electrons_per_atom": 2.0, "centre_eV": null, "lower_mark_eV": null, "upper_mark_eV": -0.8}, "La 4f": {"electrons_per_atom": 0.2, "centre_eV": -1.56, "lower_mark_eV": -5.3, "upper_mark_eV": -0.5}, "Ag 4d": {"electrons_per_atom": 9.8, "centre_eV": -4.63, "lower_mark_eV": -5.5, "upper_mark_eV": -3.1}, "As 4s": {"electrons_per_atom": 1.6, "centre_eV": -10.58, "lower_mark_eV": -12.7, "upper_mark_eV": -6.5}, "As 4p": {"electrons_per_atom": 3.7, "centre_eV": -2.66, "lower_mark_eV": -5.8, "upper_mark_eV": -0.8}}, "states_at_the_fermi_level_per_eV_per_atom": 0.095, "mean_states_per_eV_per_atom_in_ranges_from_the_fermi_level": {"−1.5 to 0 eV": 0.57, "−0.3 to 0 eV": 0.11, "0 to 0.3 eV": 0.078, "0 to 1.5 eV": 0.18}, "shares_at_the_fermi_level_percent": {"As 4p": 62, "La 5d": 16, "La 4f": 8, "Ag 4d": 8, "As 4s": 3, "the rest": 3}, "states_at_the_fermi_level_per_eV_per_atom_of_its_element": {"La 5d": 0.062, "La 4f": 0.03, "Ag 4d": 0.029, "As 4s": 0.007, "As 4p": 0.12}}, "structure": {"cell": {"a": 5.866, "b": 21.521, "c": 5.836}, "sites": [["La", "4d", 0.013, 0.114, 0.25], ["La", "4d", 0.4854, 0.8804, 0.25], ["Ag", "4c", 0.2634, 0.25, 0], ["Ag", "4c", 0.7672, 0.25, 0], ["As", "4d", 0.0148, 0.3362, 0.25], ["As", "4d", 0.4856, 0.6649, 0.25], ["As", "8e", 0.2871, 0.0015, 0.5353]], "relaxed_in": "r²SCAN", "starting_structure": "a calculated one from the Materials Project"}, "ground_state": {"method": "r²SCAN", "program": "our DFT code", "energy_above_hull_meV_per_atom": 0, "magnetic_order": "none"}, "notes_on_the_results": {"notes": ["Part of La 5d lies far down, among the s bands, which pull its lower mark down to −9.2 eV, and can pull its centre too, which comes out at −2.83 eV, so neither is given as a value.", "Within 1.5 eV of the Fermi level the density of states, per eV and atom and averaged over about 0.1 eV, is highest (0.90) at −0.85 eV. It stays above half of that from −2.88 to −0.53 eV, which reaches beyond those 1.5 eV. Within 1.5 eV of the Fermi level it is lowest (0.066) at +0.15 eV."]}, "run_times": {"this_property": ["Our DFT code, r²SCAN single point with density of states (32 atoms, 108 k-points, 363-point k-mesh for the density of states): 3.8 min on 16 vCPUs (AMD EPYC)."]}}